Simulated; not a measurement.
{"property": "capture of carriers at a defect's level", "host": "wurtzite GaN", "formula": "GaN", "space_group": "P6_3mc", "defect": "As on a site of N next to an interstitial Be", "symbol": "As_N–Be_i", "level": "(+1/0)", "method": "Every value is calculated by DFT, and not measured, in our plane-wave PAW DFT code. Each is under its method's name: the screened hybrid HSE06; DD-r²SCAN, which is r²SCAN with a share of 1/ε∞ = 0.184 of unscreened exact exchange; the middle-range hybrid HISS; or plain r²SCAN, whose gap is too narrow. The cell has 156 sites, on r²SCAN's lattice, with one mean-value k-point and smooth cutoffs centred on 480 eV (HSE06 and HISS) and 510 eV (DD-r²SCAN and r²SCAN). Each charge's start came from a search of many sites, shapes and spins in r²SCAN and HSE06, on an earlier build. HSE06 relaxed those starts. To find two states that a downhill path joins, one charge's structure is then given the other charge and relaxed. Each method relaxed both states at those spins, and followed each along the line through the minima, with closed shells kept unpolarised. Lower electronic states were searched for at both minima's structures, and not at the other points. The points take a looser SCF tolerance than the default, which moved a test's energy by under 0.2 meV. Where the carrier leaves its orbital on the defect, the difference of the two curves is extended as a straight line. Levels have Kumagai and Oba's correction (Phys. Rev. B 89, 195205), and count from that method's own band edges. The ions beyond the cell are added, as a second vibration that a point charge displaces, to the relaxation energies, Huang–Rhys factors, light, barriers and cross-sections. Cross-sections follow Alkauskas, Yan and Van de Walle (Phys. Rev. B 90, 075202), on each method's anharmonic curves. All take HSE06's electron–phonon coupling with the bands within 26 meV of the edge, uncorrected for the cell's charge, and a point charge's Sommerfeld factor at HSE06's harmonic mean mass. That analysis is by our own code. There is no spin–orbit coupling, dispersion term, vibrational entropy or narrowing of the gap by vibrations.", "lab_check": {"result": "This kind missed most of the marks that were set before it was compared with measurements. Only its levels passed. The figures are HSE06's, mostly for Si, Ge and GaN, and no gate oxide or silicon nitride was checked.", "levels": "Passed in HSE06 and DD-r²SCAN, and missed in the other two. 55 of 57 were found, and missed by 0.13 eV on average (10% of the gap), and by up to 0.67. DD-r²SCAN's missed by 0.13, HISS's by 0.18 and r²SCAN's by 0.28. Differences within a host missed by 0.14 eV, which is 90% of their mean size, though those over 0.2 eV had the right sign in 93% of pairs. The only three in oxides (Ga₂O₃ and ZnO) were all about 0.4 eV too shallow (34 to 71% of their depth). HSE06's gaps of GaN and AlN are 8% too narrow, and the other hybrids' 5 to 16% too wide. Oxides' gaps may be further off.", "relaxation_energies": "Missed. 20 were too large by 0.17 eV on average (53% of the measured mean), as an offset and not a factor, and the other hybrids' were larger still. In GaN about 0.07 eV of that comes from how the measured ones are defined. Changes within a host were good to 28%, and those over 0.1 eV had the right sign in 96% of pairs. Ten phonon energies were 37% too low, largely as they leave out the ions beyond the cell.", "light": "Missed. All 16 energies were too low, by 0.45 eV on average (17%; DD-r²SCAN's missed by 12% and HISS's by 11%) and by up to 1.3 in ZnO, though changes over 0.2 eV within a host all had the right sign. Ten widths in GaN were within 11% on average, but their order was unreliable.", "cross_sections": "Missed badly. 30 of 44 got a value. The 16 that release under three times their relaxation energy were off by a median factor of 10, and by up to 10⁵. The other 14 were off by a median factor of about 6,000, and by up to 10¹⁰ or more, nearly all too low, as were all 7 at attractive centres.", "barriers": "Missed. The cross-sections' own had a value for only 11, which missed by 0.02 eV on average, or as much as their size. Of the 16 classical barriers on the curves, 8 were under 0.1 eV, and the rest were 0.12 to 2.3 eV. So a high barrier or a small cross-section here doesn't show that the real capture is slow."}, "known_error": "A random sample, of 69 levels of 25 defects, was repeated in HSE06 in a cell about twice as large, at one k-point. In gaps over 2 eV the levels moved by 0.3% of the gap on average, the relaxation energies by 1.5% of their mean and the barriers by 5% of theirs. In narrower gaps those were 1.3%, 7% and 27%, the last mostly in a few cases. Cross-sections typically moved under twofold, but at worst by over 10⁵ (in Ge). By the later, fuller set of those repeats, about one in nine distances between the minima, and one in seven Huang–Rhys factors, moved by 10% or more. Searching 26 crossings in all coordinates changed their barriers by about 20% of their mean, and lowered 5 by over 0.1 eV. In a small cell, VASP's HSE06 repeated 172 sums of the two relaxation energies to 0.3% of their mean in the wider gaps, and to 0.5% in the narrower. In one more it ended in another electronic state, and was 55% higher. A barrier that rests on an extended curve is rough. Searching 61 defects again, with three times the random moves, found a lower state at 7 of their 183 stable charges (4%).", "definitions": "Q is the mass-weighted distance along the straight line from the higher charge's minimum (x = 0) to the lower's (x = 1). A charge's relaxation energy is its energy at the other's structure above its own minimum. Its phonon energy is from the cell's curvature along Q about that minimum, and its Huang–Rhys factor counts the phonons in its relaxation. A barrier on the curves is the least classical energy at which the two states meet, with the carrier at its band's edge. Tunnelling or a crossing off the line can make a real activation energy far lower, and a repulsive centre's field adds to it. Marcus's is (released − λ)²/4λ, for the mean relaxation energy λ, where the two are within twofold. A capture is inverted if it releases more than the final charge's relaxation energy. Light's energies are vertical ones, between the level and that band's edge. They're given where they lie in the gap and both charges keep the carrier on the defect, and don't show that it glows. A width is at half height, for a Gaussian. It takes one vibration along the line for all those in the cell, and so is narrower than they would give wherever soft and stiff ones both take part. A cross-section is for direct capture by many phonons alone, into one final structure, and is the coefficient over √(3kT/m), with the density-of-states mass. It leaves out capture through excited or hydrogen-like states, other vibrations, Auger capture and light, so a real one can be far larger. The carrier is taken to be in its band, though many oxides trap holes by themselves. A host's atom between the sites, with an empty site beside it, has sometimes just swung aside by about 1 Å, with its bonds whole. A small v is a vacancy.", "notes_with_values_in_HSE06_unless_they_name_another_method": ["Some of these results are doubtful; see the notes after them."], "band_gap_eV": {"HSE06": 3.21, "DD-r²SCAN": 3.69, "HISS": 4.06, "r²SCAN": 2.36}, "level_above_valence_band_eV": {"HSE06": 2.26, "DD-r²SCAN": 2.5, "HISS": 2.6, "r²SCAN": 1.72}, "distance_between_the_minima_u½Å": {"HSE06": 4.04, "DD-r²SCAN": 3.83, "HISS": 3.52, "r²SCAN": 3.97}, "longest_move_of_an_atom_Å": {"HSE06": 0.41, "DD-r²SCAN": 0.38, "HISS": 0.34, "r²SCAN": 0.4}, "part_of_each_relaxation_energy_from_ions_beyond_the_cell_eV": 0.14, "states": [{"charge": 1, "net_spin_μB": 1, "structure_in_HSE06": "One Ga lies between the sites, with 2 N at 1.86 to 1.91 Å, 1 Be at 2.22 Å, 1 As at 2.29 Å and 2 Ga at 2.45 to 2.61 Å. One Be lies between the sites, with 3 N at 1.61 to 2.04 Å, 3 Ga at 2.22 to 2.45 Å and 1 As at 2.31 Å. One As lies on a 4-fold site of N, with 4 Ga at 2.27 to 2.32 Å and 1 Be at 2.31 Å. A 4-fold site of Ga is empty, 1.10 Å from the Ga, 1.35 Å from the Be and 1.89 Å from the As. Of the host's other atoms, these have drawn apart: Ga–N from 1.95 to 2.73 Å.", "relaxation_energy_eV": {"HSE06": 0.87, "DD-r²SCAN": 0.87, "HISS": 0.92, "r²SCAN": 0.79}, "phonon_energy_meV": {"HSE06": 20, "DD-r²SCAN": 21, "HISS": 23, "r²SCAN": 19}, "Huang_Rhys_factor": {"HSE06": 38.0, "DD-r²SCAN": 37.0, "HISS": 36.0, "r²SCAN": 36.0}}, {"charge": 0, "net_spin_μB": 0, "structure_in_HSE06": "One Ga lies between the sites, with 2 N at 1.93 to 1.95 Å, 1 Be at 2.16 Å, 2 Ga at 2.27 to 2.58 Å and 1 As at 2.35 Å. One Be lies between the sites, with 2 N at 1.53 to 1.56 Å, 2 Ga at 2.16 to 2.32 Å and 1 As at 2.27 Å. One As lies on a 4-fold site of N, with 1 Be at 2.27 Å and 4 Ga at 2.27 to 2.35 Å. A 4-fold site of Ga is empty, 1.24 Å from the Ga, 1.15 Å from the Be and 1.80 Å from the As. Of the host's other atoms, these have drawn apart: Ga–N from 1.95 to 3.13 Å.", "relaxation_energy_eV": {"HSE06": 0.99, "DD-r²SCAN": 1.02, "HISS": 1.08, "r²SCAN": 0.89}, "phonon_energy_meV": {"HSE06": 24, "DD-r²SCAN": 25, "HISS": 27, "r²SCAN": 23}, "Huang_Rhys_factor": {"HSE06": 38.0, "DD-r²SCAN": 37.0, "HISS": 36.0, "r²SCAN": 34.0}}], "electron_capture": {"reaction": "As_N–Be_i(+1) + e⁻ → As_N–Be_i(0)", "centre": "attractive", "energy_released_eV": {"HSE06": 0.95, "DD-r²SCAN": 1.19, "HISS": 1.46, "r²SCAN": 0.65}, "barrier_rests_on_an_extended_curve_in": "DD-r²SCAN", "barrier_on_the_curves_eV": {"HSE06": 0.0, "DD-r²SCAN": 0.01, "HISS": 0.04, "r²SCAN": 0.02}, "Marcus's_barrier_eV": {"HSE06": 0.0, "DD-r²SCAN": 0.02, "HISS": 0.05, "r²SCAN": 0.01}, "emitted_light_eV": {"DD-r²SCAN": 0.18, "HISS": 0.38}, "absorbed_light_that_frees_the_carrier_eV": {"HSE06": 1.82, "DD-r²SCAN": 2.07, "HISS": 2.38, "r²SCAN": 1.43}, "doubts_on_the_cross_section": "A value over 2.1e-13 cm² passes what s-wave scattering allows at 300 K, so it only shows that the capture is very fast.", "direct_multiphonon_cross_section_at_300_K_cm²": {"HSE06": 6.3e-13, "DD-r²SCAN": 4.8e-13, "HISS": 1.9e-13, "r²SCAN": 2.7e-13}, "its_range_among_the_hybrids_in_decades": 0.5, "in_HSE06": {"coupling_eV_per_u½Å": 0.068, "coupling_taken_at": "As_N–Be_i(0)", "Sommerfeld_factor_at_300_K": 7.4, "coefficient_at_300_K_cm³_per_s": 1.6e-05, "cross_section_cm²": {"150 K": 1.6e-12, "450 K": 3.6e-13}, "its_activation_energy_near_300_K_eV": -0.04}}, "hole_capture": {"reaction": "As_N–Be_i(0) + h⁺ → As_N–Be_i(+1)", "centre": "neutral", "energy_released_eV": {"HSE06": 2.26, "DD-r²SCAN": 2.5, "HISS": 2.6, "r²SCAN": 1.72}, "Marcus's_barrier_eV": {"HSE06": 0.48, "DD-r²SCAN": 0.64, "HISS": 0.64, "r²SCAN": 0.23}, "emitted_light_eV": {"HSE06": 1.4, "DD-r²SCAN": 1.62, "HISS": 1.68, "r²SCAN": 0.93}, "its_width_at_0_K_eV": {"HSE06": 0.37, "DD-r²SCAN": 0.38, "HISS": 0.4, "r²SCAN": 0.36}, "absorbed_light_that_frees_the_carrier_eV": {"DD-r²SCAN": 3.51, "HISS": 3.68}, "doubts_on_the_cross_section": "With the coupling at As_N–Be_i(0) instead, HSE06 gives 1.3e-23 cm².", "direct_multiphonon_cross_section_at_300_K_cm²": {"HSE06": 1.8e-22, "DD-r²SCAN": 1.7e-24, "HISS": 1.2e-24, "r²SCAN": 8.1e-19}, "its_range_among_the_hybrids_in_decades": 2.2, "in_HSE06": {"coupling_eV_per_u½Å": 0.011, "coupling_taken_at": "As_N–Be_i(+1)", "Sommerfeld_factor_at_300_K": 1.0, "coefficient_at_300_K_cm³_per_s": 1.8e-15, "cross_section_cm²": {"150 K": 2.4e-23, "450 K": 1.4e-21}, "its_activation_energy_near_300_K_eV": 0.11}}, "agreement_between_methods": {"the_level_lies": {"in the gap's upper half": "HSE06, DD-r²SCAN, HISS and r²SCAN"}, "the_lower_barrier_on_the_curves_is": {"the electron's": "HSE06, DD-r²SCAN, HISS and r²SCAN"}, "the_electron's_capture_is": {"not inverted": "HSE06 and r²SCAN", "inverted": "DD-r²SCAN and HISS"}, "the_hole's_capture_is": {"inverted": "HSE06, DD-r²SCAN, HISS and r²SCAN"}, "range_of_λ_among_the_hybrids_as_percent_of_its_mean": 7}, "atoms_in_HSE06": {"orbital_that_takes_the_carrier": "By Löwdin's projections at x = 0.5 and one k-point, which can make like atoms differ, it has 25% on Ga1 (mostly p), 17% on Ga7 (mostly p), 15% on N2 (mostly p), 12% on N5 (mostly p) and 6% on N6 (mostly p), and 6% on the half of the atoms that is furthest from the defect.", "bonds_and_near_distances_that_change_most_Å_from_+1_to_0": ["N4–Be1 2.037 → 2.540", "Ga6–Be1 2.451 → 2.690", "Ga1–Ga7 2.455 → 2.266", "N2–Be1 1.652 → 1.556", "Ga1–N3 1.864 → 1.952", "N1–Be1 1.607 → 1.533"], "columns": "atom | place at x = 0, in Å from the defect's middle | move to x = 1, in Å | moments at x = 0 and 1, in μB | Bader charges likewise", "nearest_atoms": ["Ga1 | -0.79 -0.25 0.88 | -0.21 -0.10 -0.10 | 0.23 0.00 | 1.07 0.84", "Be1 | 0.41 -0.81 -0.90 | 0.20 -0.09 0.34 | 0.02 0.00 | 1.68 1.67", "As1 | 0.23 1.42 -0.32 | 0.01 -0.09 0.01 | 0.03 0.00 | -1.19 -1.24", "N2 | -1.03 -1.53 -0.52 | 0.29 -0.15 -0.07 | 0.16 0.00 | -1.85 -1.92", "N3 | 0.05 -0.37 2.54 | -0.04 -0.01 -0.09 | 0.03 0.00 | -1.67 -1.67", "N4 | 0.23 -0.46 -2.90 | 0.02 0.04 -0.13 | 0.00 0.00 | -1.79 -1.70", "Ga2 | 1.96 -1.39 -2.43 | -0.06 0.04 0.00 | 0.00 0.00 | 1.66 1.66", "Ga3 | 2.03 2.53 0.49 | -0.02 -0.02 -0.01 | 0.01 0.00 | 1.52 1.51", "Ga4 | 0.16 1.48 -2.62 | 0.01 -0.02 0.01 | 0.01 0.00 | 1.54 1.52", "Ga5 | -1.67 2.54 0.43 | 0.00 -0.04 -0.01 | 0.02 0.00 | 1.51 1.51", "Ga6 | -1.47 -1.35 -2.39 | 0.12 0.02 0.03 | 0.01 0.00 | 1.70 1.70", "Ga7 | -3.21 -0.20 0.46 | -0.04 0.03 0.07 | 0.15 0.00 | 1.42 1.25", "N5 | -3.11 -0.35 2.42 | -0.10 0.03 0.11 | 0.12 0.00 | -1.66 -1.69", "N6 | -3.17 1.57 -0.31 | -0.04 0.05 0.01 | 0.06 0.00 | -1.67 -1.68"]}, "curves_in_HSE06": {"columns": "x | Q in u½Å | the cell's energy in eV above its own minimum, of As_N–Be_i(+1) | of As_N–Be_i(0). Brackets mark a point that the curve leaves out, as one charge's electrons are changing their state there or before it, and a dash one that wasn't obtained.", "points": ["-1.40 | -5.64 | 2.716 | –", "-1.14 | -4.59 | 1.491 | –", "-0.83 | -3.33 | 0.663 | (2.119)", "-0.44 | -1.77 | 0.162 | (1.494)", "0.00 | 0.00 | 0.000 | 0.847", "0.25 | 1.01 | 0.046 | 0.511", "0.50 | 2.02 | 0.181 | 0.242", "0.75 | 3.03 | 0.404 | 0.064", "1.00 | 4.04 | 0.722 | 0.000", "1.37 | 5.55 | 1.402 | 0.164", "1.71 | 6.90 | 2.242 | 0.622", "2.04 | 8.23 | 3.330 | 1.417", "2.38 | 9.60 | (4.677) | 2.612"]}, "host_crystal": {"primitive_cell_Å": ["3.1839 0.0000 0.0000", "-1.5920 2.7574 0.0000", "0.0000 0.0000 5.1846"], "supercell_matrix": [[3, -1, 1], [-2, -3, 2], [1, -2, -2]], "nearest_image_Å": 12.6, "means_over_directions_in_r²SCAN": {"optical_permittivity": 5.43, "static_permittivity": 9.95, "mean_longitudinal_optical_phonon_meV": 91}, "masses_of_one_band_and_valley_in_HSE06": {"electron": {"density_of_states": 0.2, "harmonic_mean": 0.2}, "hole": {"density_of_states": 1.4, "harmonic_mean": 0.51}}}, "notes_on_the_results": {"notes_with_values_in_HSE06_unless_they_name_another_method": ["This As_N–Be_i(+1) lies 0.51 eV above the lowest that was found at that charge, and so is metastable. The level between the two charges' lowest states is at 2.77 eV from the valence band's edge.", "As_N–Be_i(+1) is never the lowest charge (a negative U), by at least 0.26 eV: +2 and 0 are equal at 3.03 eV from the valence band's edge."]}, "run_times": ["HSE06 relaxation and search for lower electronic states in our DFT code, 4 runs (157 atoms): 21 to 34 s each on one H100.", "HSE06 in our DFT code: both charges' relaxations, the points of both curves, and the searches for lower electronic states (157 atoms): 170 s on one H100.", "HSE06 relaxation of the perfect supercell, and band edges in the primitive cell, in our DFT code (156 atoms): 19 s on one H200.", "HSE06 electron–phonon couplings with the band edges in our DFT code (157 atoms): 123 s on one H100.", "DD-r²SCAN in our DFT code: both charges' relaxations, the points of both curves, and the searches for lower electronic states (157 atoms): 265 s on one H100.", "DD-r²SCAN relaxation of the perfect supercell, and band edges in the primitive cell, in our DFT code (156 atoms): 17 s on one H200.", "HISS in our DFT code: both charges' relaxations, the points of both curves, and the searches for lower electronic states (157 atoms): 317 s on one H100.", "HISS relaxation of the perfect supercell, and band edges in the primitive cell, in our DFT code (156 atoms): 28 s on one H200.", "r²SCAN in our DFT code: both charges' relaxations, the points of both curves, and the searches for lower electronic states (157 atoms): 865 s on 32 vCPUs (Intel Xeon 6975P-C).", "r²SCAN relaxation of the perfect supercell, and band edges in the primitive cell, in our DFT code (156 atoms): 12 s on one H200."]}